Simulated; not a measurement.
{"material": "amorphous As₁₇Si₅Se₇₈", "family": "chalcogenide glasses", "design": {"Ge": 0, "As": 17, "Sb": 0, "Si": 5, "Ga": 0, "chalcogens": {"Se": 100}}, "nominal_atomic_percent": {"As": 17, "Si": 5, "Se": 78.0}, "method": "A learned potential (a NEP fitted to r²SCAN-D3) cooled 16 melts of about 400 atoms from 1400 K at 0.5 K/ps in LAMMPS. The melts were cooled under 0.1 GPa, which was then released. The densities and neighbours are the potential's, at 300 K, over the 16 that stayed amorphous. The mean coordination counts an atom's neighbours, which lie within 1.18 times the sum of the covalent radii. The neighbours are counted in the same way. The rest are means over small cells, which the potential quenched faster. r²SCAN-D3 in the DFT code relaxed the atoms without spin, in a cell whose volume the potential had set, and HSE06 was run on the result. A gap lies between a cell's highest filled and lowest empty levels at Γ. The gap without tail states leaves about four orbitals per hundred atoms out of each band. The formation energy is from the elements' crystals, with no correction. The quench is many orders of magnitude faster than any real melt's, and the glass has no hydrogen or pores, so a deposited film may be denser or lighter. This composition may crystallise or unmix when it is really melted. In tests r²SCAN-D3 lowered the potential's resting cells by 20 to 75 meV/atom, so the potential's structures are approximate.", "check_against_measurements": {"summary": "This method's density was compared with 44 bulk chalcogenide glasses. It was 5% low on average and 12% low at worst, and a change between any two was off by 4.4% (root mean square). Between like glasses of one series it did no better than keeping the volume of an atom constant. The error follows the composition, for a reason that is unchecked. Ge–As–Se glasses with at most 25% Ge and at least 60% Se were 6 to 10% too light and GeS₂ 12%, while selenides with 33 to 40% Ge were within 2%, glasses with Ga within about 3%, and tellurides 0 to 5% too light. The number density is the same quantity over the known mean mass, so it has the same errors. No deposited film was compared, and nor was any gap, formation energy or coordination number.", "properties": {"density": {"bar": "met", "least_change_taken_as_resolved": "13%"}, "number density": {"bar": "met", "least_change_taken_as_resolved": "13%"}}}, "density_g_per_cm3": {"mean": 4.028, "standard_error": 0.008}, "atoms_per_nm3": {"mean": 32.029, "standard_error": 0.062}, "mean_coordination": {"mean": 2.272, "standard_error": 0.001}, "formation_energy_ev_per_atom": {"mean": -0.042, "standard_error": 0.003}, "r2scan_gap_ev": {"mean": 1.014, "standard_error": 0.138}, "r2scan_gap_without_tail_states_ev": {"mean": 1.733, "standard_error": 0.043}, "hse06_gap_ev": {"mean": 1.509, "standard_error": 0.175}, "hse06_gap_without_tail_states_ev": {"mean": 2.319, "standard_error": 0.045}, "each_glass_density_g_per_cm3": [4.047, 4.051, 4.072, 4.082, 4.037, 4.014, 3.969, 4.024, 4.031, 4.007, 4.047, 3.997, 4.053, 4.009, 4.028, 3.982], "neighbours": {"As": {"As": {"number": 0.013, "distance_angstrom": 2.52}, "Se": {"number": 3.004, "distance_angstrom": 2.438}}, "Si": {"Se": {"number": 4.0, "distance_angstrom": 2.295}}, "Se": {"As": {"number": 0.655, "distance_angstrom": 2.438}, "Si": {"number": 0.256, "distance_angstrom": 2.295}, "Se": {"number": 1.089, "distance_angstrom": 2.367}}}, "small_cells": {"asked": 6, "relaxed": 6, "with_hse06": 6, "whose_relaxation_ended_early": 0, "with_crystalline_order": 0}, "run_times": ["a learned potential's quench at 0.5 K/ps in LAMMPS, 4 melts to a run, 4 runs (400 atoms): 7,830 to 7,928 s each on 4 vCPUs (AMD EPYC).", "a learned potential's quench of 6 small cells in LAMMPS (81 atoms): 336 s on 4 vCPUs (AMD EPYC).", "r²SCAN-D3 relaxation, 6 runs (81 to 82 atoms): 315 to 538 s each on 16 vCPUs (AMD EPYC).", "r²SCAN-D3 single point, 6 runs (81 to 82 atoms): 12 to 19 s each on 16 vCPUs (AMD EPYC).", "HSE06 single point, 6 runs (81 to 82 atoms): 38 to 55 s each on 16 vCPUs (AMD EPYC, Intel Xeon)."]}